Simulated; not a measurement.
{"formula": "Ra2UO3N", "space_group": "Immm", "property": "electric field gradients and quadrupole couplings", "method": {"name": "r²SCAN", "program": "dft", "known_error": "In our tests on 74 crystals, none a known magnet or with a U, 83 quadrupole couplings lay typically 10% from the measured ones, but small ones can be far off, and in four salts with nearly degenerate d orbitals Fe's Mössbauer splittings were mostly 1.6 to 3 times too large."}, "notes": ["The gradients are for atoms at rest. Vzz is the tensor's principal value of largest size. A coupling is the size of eQVzz/h, for the isotope's tabulated quadrupole moment Q (Stone, IAEA, INDC(NDS)-0833, 2021). A site's number counts its element's sites in the structure's order.", "Spin–orbit coupling is left out, which can move the gradients at and beside U. In our tests it moved some heavy elements' by next to nothing, and Bi's in Bi₂Se₃ by over half.", "We haven't compared a gradient at Ra with measurement, so the known error doesn't cover it.", "The gradients are those of the magnetic state, whose order, uneven filling of the orbitals or slight distortion can give a site a gradient or an asymmetry that the structure's symmetry forbids. Where it makes a site's atoms differ, the largest is given. An NQR line leaves out the hyperfine field of that order, which would split it.", "The remaining notes are on the crystal's structure and ground state.", "Nearly all the compounds of Ra from which the hull is built are copies of like elements' compounds, so a missing competing phase is likelier than usual.", "A partly filled 5f shell has several states in r²SCAN, and a calculation can end in one that is up to 0.1 eV per atom above the lowest, with another gap and another ranking of the magnetic orders.", "The ground state's moments on uranium are the spins alone, without the orbital moments that spin–orbit coupling brings. The real moments on uranium, and their order, may be quite different, or they may vanish.", "r²SCAN puts the filled 5f levels of uranium too high and the empty ones too low, so the real gap may be much wider than r²SCAN's, as it was by 1.5 to 2 eV in our tests of three dioxides.", "With spin–orbit coupling a gap in r²SCAN is usually too narrow, so it needn't be nearer the real one than the gap without.", "r²SCAN can choose the wrong magnetic order, or give one to a crystal that really has none."], "caution": "Some of these results are doubtful; see the notes after them.", "values": {"sites": {"Ra": {"Vzz_1e21_V_per_m2": -18.5, "asymmetry": 0.75}, "U": {"Vzz_1e21_V_per_m2": null}, "O1": {"Vzz_1e21_V_per_m2": -0.78, "asymmetry": 0.87, "isotope": "17O", "quadrupole_coupling_size_MHz": 0.48, "highest_NQR_line_MHz": 0.13}, "O2": {"Vzz_1e21_V_per_m2": -1.8, "asymmetry": 0.88, "isotope": "17O", "quadrupole_coupling_size_MHz": 1.12, "highest_NQR_line_MHz": 0.301}, "N": {"Vzz_1e21_V_per_m2": -1.22, "asymmetry": 0.75, "Vzz_axis": "along a (towards a neighbouring U)", "isotope": "14N", "quadrupole_coupling_size_MHz": 0.601, "highest_NQR_line_MHz": 0.563}}}, "structure": {"cell": {"a": 4.341, "b": 4.466, "c": 14.029}, "sites": [["Ra", "4i", 0, 0, 0.353], ["U", "2a", 0, 0, 0], ["O", "2d", 0.5, 0, 0.5], ["O", "4i", 0, 0, 0.1563], ["N", "2b", 0, 0.5, 0.5]], "relaxed_in": "r²SCAN", "starting_structure": "a guess, made by putting other elements into another crystal's structure, with its cell estimated from like compounds, by learned potentials and a fit to DFT's volumes"}, "ground_state": {"method": "r²SCAN", "program": "dft", "energy_above_hull_meV_per_atom": 0, "magnetic_order": "antiferromagnetic"}, "notes_on_the_results": {"notes": ["In 10²¹ V/m², Vzz comes out as −5.4 (asymmetry 0.63) at U. That isn't given as a value, since the f shell may be partly filled, and this calculation can't be relied on for which of its orbitals are filled.", "By Löwdin's projections, N's p orbital along the axis of Vzz holds 1.28 electrons, and the two across it 1.36 each on average. These counts move charge from anions to cations, so they compare only between sites with like neighbours, and to about 0.03 electron. In our tests an imbalance of under 0.2 electron followed the gradient poorly.", "Where the asymmetry is near 1, Vzz's sign and axis say little.", "The remaining notes are on the crystal's structure and ground state.", "One compound that might be among its lowest competing phases, Ra₁₇U₁₁O₄₂ (structure by analogy, space group P-1, with 70 atoms in its primitive cell), went uncalculated, so the energy above the hull may be too low."]}, "run_times": {"this_property": ["r²SCAN single point with electric field gradients (14 atoms, 144 k-points, spin-polarised): 33 s on 16 vCPUs (Intel Xeon).", "r²SCAN single point (14 atoms, 144 k-points, spin-polarised): 23 s on 16 vCPUs (Intel Xeon).", "Together these used 15 vCPU-minutes."]}}